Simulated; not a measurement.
{"formula": "Ag7Zn5", "space_group": "C2/m", "property": "orbital make-up of the electronic states", "method": {"name": "r²SCAN, with Löwdin's projections of the states", "program": "our DFT code", "known_error": "In our tests on 61 crystals, our DFT code and VASP agreed within 0.05 eV on a centre and 1 point on a share nine times in ten, but another choice of orbitals often changes a share by 10 to 60% of itself, and typically moves a centre by 0.1 eV, or by 0.3 for an early metal's d and 0.7 for a metal's p."}, "notes": ["Our DFT code projects the states on free atoms' orbitals, made orthogonal by Löwdin's method, and our own script averages over energy, so counts and shares are approximate.", "A shell's centre is the mean energy of the middle 80% of its filled states, over all its element's atoms, and its marks are the means around their 10% and 90% points. Its count includes its share of the bonds, so a formally empty shell has one too.", "In our tests against measurement (in arXiv:1505.05245 and arXiv:2007.11150), r²SCAN put the d states of Zn and Cd 1.6 to 3.2 eV too high.", "Energies are from the Fermi level, and states are counted down to −12 eV, or −17 for Zn 3d. A shell may have gaps between its marks, so its centre is a mean and needn't be a level. Weight in a distant band can pull a mark far out, and the centre too.", "Densities of states are of both spins, and are converged to about 5%, except beside narrow peaks and in dips. Those at the Fermi level are averaged over about 0.1 eV, so beside a steep edge they take in its tail."], "caution": "Some of these results are doubtful; see the notes after them.", "values": {"filled_shells": {"Ag 4d": {"electrons_per_atom": 9.9, "centre_eV": -5.14, "lower_mark_eV": -6.5, "upper_mark_eV": -3.9}, "Zn 3d": {"electrons_per_atom": 10.0, "centre_eV": -7.81, "lower_mark_eV": -8.2, "upper_mark_eV": -7.1}}, "states_at_the_fermi_level_per_eV_per_atom": 0.25, "mean_states_per_eV_per_atom_in_ranges_from_the_fermi_level": {"−1.5 to 0 eV": 0.26, "−0.3 to 0 eV": 0.25, "0 to 0.3 eV": 0.26, "0 to 1.5 eV": 0.23}, "shares_at_the_fermi_level_percent": {"Ag 4d": 8, "Zn 3d": 1, "the rest": 91}, "states_at_the_fermi_level_per_eV_per_atom_of_its_element": {"Ag 4d": 0.036, "Zn 3d": 0.005}}, "structure": {"cell": {"a": 13.953, "b": 2.953, "c": 10.933, "beta": 122.2}, "sites": [["Ag", "2a", 0, 0, 0], ["Ag", "4i", 0.1035, 0, 0.747], ["Ag", "4i", 0.1755, 0, 0.5319], ["Ag", "4i", 0.4227, 0, 0.7346], ["Zn", "2d", 0, 0.5, 0.5], ["Zn", "4i", 0.221, 0, 0.2203], ["Zn", "4i", 0.3371, 0, 0.0134]], "relaxed_in": "r²SCAN", "starting_structure": "a calculated one from the Alexandria database"}, "ground_state": {"method": "r²SCAN", "program": "our DFT code", "energy_above_hull_meV_per_atom": 21, "magnetic_order": "none"}, "notes_on_the_results": {"notes": ["Within 1.5 eV of the Fermi level the density of states, per eV and atom and averaged over about 0.1 eV, is highest (0.28) at −1.05 eV. Within 1.5 eV of the Fermi level it is lowest (0.20) at the upper end of that range.", "The rest of the states lies in shells that aren't named, such as most elements' outer s, or in no orbital, as between the atoms. At the Fermi level it is so large that the named shells are a poor description. Most metals' empty p shells aren't projected on, so their neighbours' counts and shares take in part of that weight."]}, "run_times": {"this_property": ["Our DFT code, r²SCAN single point with density of states (12 atoms, 12×12×12 k-mesh, 23×23×23 k-mesh for the density of states): 4.9 min on 16 vCPUs (AMD EPYC)."]}}